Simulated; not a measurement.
{"formula": "Hf4GaC2", "space_group": "Cmcm", "property": "Bader charges", "method": {"name": "r²SCAN, with Bader's analysis of the density", "program": "our DFT code", "known_error": "In our tests on over 100 crystals, our DFT code's and VASP's mean charges of an element differed by 0.01 e in the median, and by about 0.3 e at most, in perchlorates, where our DFT code's match a calculation with all the electrons."}, "notes": ["Sites are numbered by element in the order of the structure's list, and are given only where an element's atoms differ by 0.05 e or more.", "A Bader charge is not an oxidation state: in a salt it's usually smaller, and in an alloy it also counts how the atoms share the space.", "Our own script averages the atoms' charges, and gives any maximum of the density on a bond between two like atoms of a non-metal or metalloid to those atoms.", "Electrons between the atoms, as in an electride, count as an atom's unless the density has a maximum there.", "The values leave out spin–orbit coupling."], "values": {"mean_charges_e": {"Hf": 1.55, "Ga": -1.71, "C": -2.24}, "charges_of_unlike_sites_e": {"Hf1": 1.83, "Hf2": 1.21, "Hf3": 1.58}, "mean_basin_volumes_Å3": {"Hf": 14.2, "Ga": 23.7, "C": 14.7}}, "structure": {"cell": {"a": 3.371, "b": 11.184, "c": 11.676}, "sites": [["Hf", "4a", 0, 0, 0], ["Hf", "4c", 0, 0.4223, 0.25], ["Hf", "8f", 0, 0.2616, 0.6074], ["Ga", "4c", 0, 0.1097, 0.25], ["C", "8f", 0, 0.3642, 0.0597]], "relaxed_in": "r²SCAN", "starting_structure": "a calculated one from the Alexandria database"}, "ground_state": {"method": "r²SCAN", "program": "our DFT code", "energy_above_hull_meV_per_atom": 35, "magnetic_order": "none"}, "run_times": {"this_property": ["Our DFT code, r²SCAN single point with Bader charges (14 atoms, 450 k-points): 26 s on 16 vCPUs (AMD EPYC)."]}}